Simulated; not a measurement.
{"film": "amorphous In–Ga–Zn oxide (In:Ga:Zn = 10:1:1)", "defect": "one N in place of an O", "series": "N atoms in place of O in amorphous In–Ga–Zn oxide (In:Ga:Zn = 10:1:1), from site to site", "method": "Plane-wave PAW DFT in our DFT code, at the one k-point (¼, ¼, ¼) and at the film's own fixed lattice. r²SCAN found the structures, with the middle of a smooth cutoff at 330 eV in the searches and then at 540 eV. HSE06, DD-PBE0 and HISS are single points at those structures, at 510 eV. DD-PBE0 has 1/ε∞ = 0.25 of exact exchange, by the film's calculated ε∞, and HISS is a double range-separated hybrid. An even number of electrons was relaxed without spin, and then tested for a lower magnetic state in r²SCAN, but not in the hybrids. \"HSE06, relaxed\" is no single point, but has each structure converged again in HSE06. At each charge DFT relaxed starting structures about the site. Where a first round of those gave a form of the wanted sort, with an even number of electrons, a learned potential proposed more. The lowest form of that sort was taken, which needn't be the lowest in the cell. Where hops were searched, it then settled, step by step, into any lower minimum that it reaches with its charge kept, either over less than 0.2 eV or, if that minimum is no hop away, by a way no higher than its lowest hop. The film wasn't annealed about it. At −1 it's the ion N³⁻ at the chosen O's site, or within 2.5 Å of it. At 0 that N has one hole, and at +1 it's bonded to a neighbouring O, wherever the two then lie. A lone N with two holes, or one that is bonded to several O, wasn't searched. A single hole counts as trapped if two atoms have at least 0.45 of its spin in r²SCAN, by Hirshfeld's moments. r²SCAN tends to spread a hole, and to distort the film too little about it. It may find none where a hybrid would, and the hybrids' single points may bind one too weakly. That, or a missed form, would make the correlation energy U too low. A formation energy has the Fermi level at the same method's conduction edge, counts N from ½N₂ and O from ½O₂ at rest, and has Kumagai and Oba's correction for a charge's images. A level (q/q′) is the Fermi level at which those charges' lowest forms tie. Unless they say otherwise, levels are counted from the same method's conduction edge in the perfect cell, with its atoms at rest, so a positive one is in the band. The valence edge is that cell's highest filled level, and a level under it means that the holes would rather be in the band. Two charges' forms may lie at different places, and what is calculated from both then includes the energy of that move. The edges are from a 2×2×2 mesh through Γ. Electrons that spread over more than a quarter of the atoms are the band's, and give no value. Atoms' charges and spins, lengths and harmonic wavenumbers are r²SCAN's, the last with all but the defect's own atoms held. A free energy adds the ideal gases, those atoms' modes and an O₂'s spin states, less the chosen O's three modes for each O of the film that those atoms include or replace, and no other change in the film's vibrations or edges. To see whether the glass itself had relaxed, each of r²SCAN's forms was undone and relaxed, which can miss a gain. A form one hop away wasn't, and may include one. It's the end of a hop that was recorded, and others may end lower. In, Ga and Zn count as bonded to O, F or N within 2.65, 2.35 and 2.5 Å, and to Cl within 0.35 more. Two anions are bonded within 2.1 Å, or 2.3 with Cl. A metal's count of O leaves out an added O₂. Its bond to O is broken or made if it passes that length by 0.15 Å on both sides. Coordinates are in Å from the middle of the defect's anions, or from the O that has most of a lone hole, as are a form's distances to the chosen site and to other forms. The film's change leaves out any atom that is added or taken out, with its bonds.", "film's_making": "The film is modelled by 7 cubic, periodic and stoichiometric cells of 177 atoms, with no surface and no hydrogen of their own. A learned potential cooled each from a melt, at 30 K/ps from 1,900 to 700 K, at no pressure. Most compositions were cooled more slowly, but those like this one then tend to crystallise. 1 more of this film's cells was dropped for beginning to crystallise. r²SCAN relaxed the cells to zero pressure, though a cube keeps a shear stress of about 1 GPa, and aged them: it put a vacancy (neutral, and +2) or a proton at each O, or a hydride beside each metal atom, relaxed, undid that and relaxed again, and kept any form that was over 0.04 eV lower with no O–O or metal–metal bond. A wider search can still find lower ones. A sputtered or ALD film isn't made so, and its structure may differ.", "known_errors": "At 30 sites of ten such defects in three compositions, r²SCAN's search was repeated with up to twice the starts and other random shakes. Of their 55 forms, 51 kept their energy within 0.05 eV. The other four differed by 0.3 to 0.5 eV (20 to 35% of r²SCAN's mean gap), two each way, so a search can miss a lower form. In cells four times as large, relaxed again in r²SCAN at the lower cutoff and with no new search, 55 formation energies moved by 0.13 eV, and 39 levels by 0.12 (root mean squares; both about 9% of that gap). Those of charged added O, of two holes and of two trapped electrons moved by up to 0.5. At the same structures, 16 r²SCAN levels differed in VASP by 0.04 eV, and 47 formation energies by 0.08 (root mean squares; 3 and 6% of that gap). From each method's conduction edge, 27 two-electron levels of added O, and of N, F or Cl in an O's place, lay on average 0.60 eV higher in r²SCAN than in the RPA with G₀W₀'s edge, and 0.42 higher in HSE06 (20 and 14% of G₀W₀'s gap). DD-PBE0's and HISS's differed from the RPA's by 2 and 4% of it (root mean squares).", "lab_check": "No energy or level of this defect in an amorphous film was compared with a measurement, so those and their trends with composition are unchecked. In crystals, the enthalpies of making Zn₃N₂, GaN and InN from their metals' oxides and N₂, with O₂ given off, were compared with measured ones, at 298 K and with r²SCAN's harmonic modes. HSE06's were 8% too low (0.39 eV for each N; a root mean square), which misses our bar of 0.2 eV, DD-PBE0's 8%, r²SCAN's 6% and HISS's 3%. HSE06's changes between metals were off by 22% of the measured changes, within our bar of 50%. In crystalline ZnO, the (0/−1) level's depth under the conduction edge was compared with a measured optical threshold. HSE06's was 45% too shallow (0.95 eV), which misses our bar of 0.3 eV, r²SCAN's 72%, DD-PBE0's 30% and HISS's 27%, though a threshold can overstate a level's depth. There HSE06 puts most of the neutral form's hole on N, as is observed. The level's change between oxides is unchecked. HSE06's gap of amorphous InGaZnO₄ is 21% under measured ones, and DD-PBE0's and HISS's are 8 to 9% over.", "cell": {"atoms": "In60 Ga6 Zn6 O105", "side_Å": 13.36, "film's_density_g/cm³": 6.57}, "site": "cell 4, site 117 (In3), an O that was chosen at random, apart from its cell's others", "that_O_in_the_perfect_film": {"its_metals_(and_how_many_O_each_has)": "In at 2.01 Å (4 O), In at 2.12 Å (6 O), In at 2.14 Å (5 O)", "Bader_charge_e": -1.28, "electron's_potential_energy_over_the_mean_at_O_eV": 0.16, "atoms_within_3.5_Å_of_it_xyz": "O 0.00 0.00 0.00; In -1.24 1.40 0.75; In 1.10 -1.47 1.06; In 1.40 0.67 -1.48; O 2.19 -1.21 -0.85; O 2.15 2.01 -0.03; O -2.26 1.62 -1.00; In -1.89 0.04 -2.29; O -0.02 0.57 -2.96; O 0.19 -3.02 -0.52; O -0.54 -1.94 2.40; O -2.42 0.50 2.13; O -0.20 2.99 1.56; O -2.55 -1.73 -1.60"}, "cell's_gap_eV": {"r²SCAN": 1.03, "HSE06": 2.08, "DD-PBE0": 2.76, "HISS": 2.98, "HSE06, relaxed": 2.14}, "calculated_static_permittivity_in_the_correction": 14.6, "charges": [{"charge": "+1", "starting_structures": "33", "it_is": "N bonded to an O", "bonds": ["O–N at 1.516 Å"], "its_anions": [{"atom": "O", "its_metals_(and_how_many_O_each_has)": "Ga at 1.93 Å (4 O), In at 2.42 Å (6 O)", "Bader_charge_e": -0.91}, {"atom": "N", "its_metals_(and_how_many_O_each_has)": "In at 2.13 Å (3 O), In at 2.15 Å (4 O), In at 2.29 Å (5 O)", "Bader_charge_e": -0.86}], "from_the_chosen_site_Å": 1.89, "film's_change": {"furthest_move": "O by 0.54 Å", "move_over_0.5_Å": "1 O", "bonds_made": "2 In–O"}, "atoms_within_3.5_Å_xyz": "O 0.54 0.52 0.08; N -0.54 -0.52 -0.08; In -0.01 -0.93 -2.12; Ga 0.06 2.20 0.90; In -2.49 0.20 0.38; In -0.12 -2.58 0.84; O -1.72 1.92 1.28; In 2.64 0.58 -1.13; O 0.79 -2.65 -1.18; O 1.38 -1.85 2.27; O 1.18 1.97 2.34; O 1.66 0.03 -2.86", "its_own_atoms'_wavenumbers_cm⁻¹": [785, 652, 474, 426, 295, 183], "formation_energy_eV": {"r²SCAN": 5.14, "HSE06": 5.23, "DD-PBE0": 5.55, "HISS": 5.95, "HSE06, relaxed": 5.25}, "of_which_the_images'_correction_in_r²SCAN_eV": 0.1, "to_add_for_a_free_energy_eV": {"against": "1 bar of N₂ and 0.2 bar of O₂"}}, {"charge": "0", "starting_structures": "7, of which 1 shared their charge with a band, or had no bond to hold it", "its_anions": [{"atom": "N", "its_metals_(and_how_many_O_each_has)": "In at 2.05 Å (3 O), In at 2.12 Å (5 O), In at 2.16 Å (4 O)", "Bader_charge_e": -1.11, "spin": 0.81}], "atoms_with_at_least_0.1_of_the_hole's_spin": [{"atom": "N", "its_metals_(and_how_many_O_each_has)": "In at 2.05 Å (3 O), In at 2.12 Å (5 O), In at 2.16 Å (4 O)", "Bader_charge_e": -1.11, "spin": 0.81, "is_the_defect's_own_atom": true}], "from_the_chosen_site_Å": 0.29, "film's_change": {"furthest_move": "O by 0.20 Å"}, "atoms_within_3.5_Å_xyz": "N 0.00 0.00 0.00; In -1.45 1.33 0.58; In 0.99 -1.62 0.94; In 1.24 0.50 -1.70; O 2.06 -1.39 -1.05; O 1.99 1.86 -0.20; O -2.45 1.53 -1.19; O -0.73 -2.13 2.21; O -0.22 0.41 -3.15; O 0.03 -3.15 -0.70; O -0.39 2.92 1.38; O -2.62 0.34 1.93; In -2.15 0.00 -2.54", "formation_energy_eV": {"r²SCAN": 4.68, "HSE06": 4.73, "DD-PBE0": 4.73, "HISS": 4.82, "HSE06, relaxed": 4.72}}, {"charge": "−1", "starting_structures": "25", "it_is": "a nitride ion", "its_anions": [{"atom": "N", "its_metals_(and_how_many_O_each_has)": "In at 2.05 Å (3 O), In at 2.09 Å (4 O), In at 2.14 Å (4 O), In at 2.32 Å (4 O)", "Bader_charge_e": -1.52}], "from_the_chosen_site_Å": 0.36, "film's_change": {"furthest_move": "O by 0.56 Å", "move_over_0.5_Å": "1 O", "bonds_broken": "1 In–O", "bonds_made": "1 In–O"}, "atoms_within_3.5_Å_xyz": "N 0.00 0.00 0.00; In -0.99 1.49 0.99; In 0.95 -1.51 1.09; In 1.59 0.75 -1.22; In -1.46 0.05 -1.80; O 2.39 -1.19 -0.60; O -2.09 1.75 -0.74; O 0.21 0.81 -2.79; O 0.36 -3.05 -0.34; O 2.37 2.06 0.32; O -0.48 -1.92 2.63; O -2.44 -1.71 -1.44; O -2.20 0.67 2.45", "its_own_atoms'_wavenumbers_cm⁻¹": [709, 552, 393], "highest_filled_Kohn–Sham_level,_where_it's_over_the_valence_edge_and_lies_at_the_defect,_from_the_conduction_edge_eV": {"r²SCAN": -0.57, "HSE06": -1.39, "DD-PBE0": -2.07, "HISS": -2.16, "HSE06, relaxed": -1.48}, "formation_energy_eV": {"r²SCAN": 4.63, "HSE06": 4.41, "DD-PBE0": 4.13, "HISS": 4.27, "HSE06, relaxed": 4.36}, "of_which_the_images'_correction_in_r²SCAN_eV": 0.09, "to_add_for_a_free_energy_eV": {"against": "1 bar of N₂ and 0.2 bar of O₂", "100 °C": -0.05}}], "between_the_charges'_forms_in_r²SCAN_Å": {"+1 and 0": 1.6, "+1 and −1": 2.2, "0 and −1": 0.7}, "levels_from_the_conduction_edge_eV": {"(+1/−1)": {"r²SCAN": -0.25, "HSE06": -0.41, "DD-PBE0": -0.71, "HISS": -0.84, "HSE06, relaxed": -0.45}, "(+1/0)": {"r²SCAN": -0.46, "HSE06": -0.5, "DD-PBE0": -0.82, "HISS": -1.13, "HSE06, relaxed": -0.53}, "(0/−1)": {"r²SCAN": -0.05, "HSE06": -0.32, "DD-PBE0": -0.6, "HISS": -0.56, "HSE06, relaxed": -0.37}}, "those_levels_over_the_valence_edge_eV": {"(+1/−1)": {"r²SCAN": 0.78, "HSE06": 1.67, "DD-PBE0": 2.05, "HISS": 2.13, "HSE06, relaxed": 1.69}, "(+1/0)": {"r²SCAN": 0.58, "HSE06": 1.57, "DD-PBE0": 1.95, "HISS": 1.85, "HSE06, relaxed": 1.61}, "(0/−1)": {"r²SCAN": 0.98, "HSE06": 1.76, "DD-PBE0": 2.16, "HISS": 2.42, "HSE06, relaxed": 1.77}}, "correlation_energy_U,_the_second_electron's_level_less_the_first's_eV": {"r²SCAN": 0.41, "HSE06": 0.19, "DD-PBE0": 0.21, "HISS": 0.57, "HSE06, relaxed": 0.16}, "stablest_of_these_charges_at_the_conduction_edge,_before_any_hop": {"r²SCAN": "−1", "HSE06": "−1", "DD-PBE0": "−1", "HISS": "−1", "HSE06, relaxed": "−1"}, "those_methods_agree_on_it": true, "formation_energy_of_this_site's_bare_vacancy,_before_any_settling_elsewhere,_by_charge_eV": {"+2": {"r²SCAN": 2.65, "HSE06": 2.88, "DD-PBE0": 3.51, "HISS": 4.11, "HSE06, relaxed": 2.95}, "0": {"r²SCAN": 2.77, "HSE06": 2.6, "DD-PBE0": 2.62, "HISS": 3.07, "HSE06, relaxed": 2.59}}, "energy_of_filling_it_from_½N₂,_with_electrons_at_the_conduction_edge_eV": {"from charge 0 to −1": {"r²SCAN": 1.86, "HSE06": 1.81, "DD-PBE0": 1.51, "HISS": 1.19, "HSE06, relaxed": 1.77}, "from charge +2 to −1": {"r²SCAN": 1.98, "HSE06": 1.53, "DD-PBE0": 0.62, "HISS": 0.16, "HSE06, relaxed": 1.41}}, "note_on_the_runs": "A run of rough relaxations has up to four, with the time of all and the steps of the longest.", "run_times": ["rough r²SCAN relaxations of a search, in our DFT code, 26 runs (177 atoms): 102 to 1,599 s each on 4 vCPUs (AMD EPYC, Intel Xeon).", "relaxations with a learned potential, and not DFT, 2 runs (177 atoms): 8 s each on one shared H100.", "r²SCAN relaxation and single point, in our DFT code, 3 runs (177 atoms): 254 to 627 s each on 8 vCPUs (AMD EPYC, Intel Xeon).", "single points in HSE06, DD-PBE0, HISS, with the search for lower states, in our DFT code, 3 runs (177 atoms): 44 to 150 s each on one H100.", "HSE06 relaxation and single point, in our DFT code, 3 runs (177 atoms): 34 to 62 s each on one H100.", "r²SCAN force constants by finite differences, in our DFT code, 3 runs (177 atoms): 296 to 481 s each on 8 vCPUs (AMD EPYC).", "the molecule N₂ in each method, with its modes, in our DFT code (2 atoms): 176 s on 8 vCPUs (AMD EPYC 9755).", "the molecule O₂ in each method, in our DFT code (2 atoms): 82 s on one H200.", "rough r²SCAN relaxations of a search, in our DFT code (177 atoms): 9 s on one H200.", "r²SCAN relaxation and single point, in our DFT code (177 atoms): 12 s on one H200.", "single points in HSE06, DD-PBE0, HISS, with the search for lower states, in our DFT code (177 atoms): 42 s on one H200.", "HSE06 relaxation and single point, in our DFT code (177 atoms): 24 s on one H200.", "single points in r²SCAN, HSE06, DD-PBE0, HISS, with the search for lower states, in our DFT code (177 atoms): 141 s on one H200.", "single points in HSE06, with the search for lower states, in our DFT code (177 atoms): 43 s on one H200."]}